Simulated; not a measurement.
{"formula": "BaAu4As2", "space_group": "C2/m", "property": "plasma frequency and Fermi velocity", "method": {"name": "r²SCAN+rVV10", "program": "The DFT code and BoltzTraP2 26.3.1", "known_error": "In our tests on 28 metals, its plasma frequencies missed the measured ones by 13% in the median and were mostly too high, most of all in the magnets Fe and FeSn, at 1.7 and 2.6 times the measured."}, "notes": ["BoltzTraP2 interpolated the bands from 954 irreducible k-points. The sums over the Fermi surface are at 300 K, without spin–orbit coupling. The plasma frequency is Drude's, unscreened. All electrons are taken to have one mean free path λ, which isn't calculated. Correlations that make electrons heavier are left out."], "structure": {"cell": {"a": 8.921, "b": 6.656, "c": 6.311, "beta": 116.57}, "sites": [["Ba", "2a", 0, 0, 0], ["Au", "4h", 0, 0.2084, 0.5], ["Au", "4i", 0.2918, 0, 0.7329], ["As", "4i", 0.4169, 0, 0.2061]], "relaxed_in": "r²SCAN+rVV10", "starting_structure": "a calculated one from the Alexandria database"}, "values": {"plasma_frequency_eV": 2.56, "rms_fermi_velocity_1e5_m_per_s": 5.11, "resistivity_times_mean_free_path_1e-16_ohm_m2": 41.6, "lowest_plasma_frequency_eV": 1.39, "highest_plasma_frequency_eV": 3.53, "resistivity_times_mean_free_path_along_best_axis_1e-16_ohm_m2": 23.9, "resistivity_times_mean_free_path_along_worst_axis_1e-16_ohm_m2": 115}, "ground_state": {"method": "r²SCAN+rVV10", "program": "dft", "energy_above_hull_meV_per_atom": 130, "magnetic_order": "none"}, "notes_on_the_results": {"notes": ["The plasma frequency is 3.53 eV at 2° from c, 2.29 along b and 1.39 at 2° from the normal to the bc plane, with a root mean square of 2.56. On their own k-mesh, these sums have 0.23 states per eV and atom at the Fermi level.", "The resistivity times λ is 23.9 × 10⁻¹⁶ Ω m² at 2° from c, 46.5 along b and 115 at 2° from the normal to the bc plane, with a harmonic mean of 41.6."]}, "run_times": {"this_property": ["r²SCAN+rVV10 single point with band energies, 5 runs (7 atoms, 294 k-points): from 11 s (bands at 128 k-points) to 22 s (bands at 320 k-points) on 16 vCPUs (AMD EPYC), summing to 84 s.", "BoltzTraP2, band interpolation and Boltzmann transport, 3 runs (7 atoms, 3 bands): from 4 s (128 irreducible k-points) to 8 s (954 irreducible k-points) on 4 vCPUs (AMD EPYC), summing to 16 s.", "Together these used 23 vCPU-minutes."]}}